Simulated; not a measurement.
{"formula": "ZnInF4", "space_group": "P1", "property": "band gap under pressure", "method": {"name": "r²SCAN, from cells of slightly less and more volume with the shape and atoms relaxed, at 0 K", "program": "dft", "known_error": "In our tests of r²SCAN on nine mostly stiff crystals without moments, the gap's dE/d ln V was on average 1.0 eV from the measured one and its dE/dP 7 meV per GPa, though a soft crystal's error per GPa can be many times that."}, "notes": ["The remaining notes are on the crystal's structure and ground state.", "The gap of a halide in r²SCAN is typically 25 to 35% too narrow, by our tests."], "structure": {"cell": {"a": 4.912, "b": 4.984, "c": 6.751, "alpha": 110.52, "beta": 101.36, "gamma": 95.63}, "sites": [["Zn", "1a", 0, 0, 0], ["Zn", "1a", 0.4452, 0.4657, 0.9308], ["In", "1a", 0.2564, 0.7707, 0.4523], ["In", "1a", 0.7116, 0.1981, 0.5235], ["F", "1a", 0.087, 0.0814, 0.7273], ["F", "1a", 0.2542, 0.3908, 0.1688], ["F", "1a", 0.3207, 0.4876, 0.6249], ["F", "1a", 0.3525, 0.8372, 0.0688], ["F", "1a", 0.6556, 0.1571, 0.9277], ["F", "1a", 0.8235, 0.5838, 0.8335], ["F", "1a", 0.8379, 0.5246, 0.4128], ["F", "1a", 0.9407, 0.9585, 0.2827]], "relaxed_in": "r²SCAN", "starting_structure": "a calculated one from the Alexandria database"}, "values": {"gap_slope_with_pressure_meV_per_GPa": 59.5, "gap_slope_with_log_volume_eV": -4.54, "least_direct_gap_slope_with_log_volume_eV": -3.73, "hydrostatic_bulk_modulus_GPa": 76.3}, "ground_state": {"method": "r²SCAN", "program": "dft", "energy_above_hull_meV_per_atom": 54, "band_gap_eV": 3.0, "magnetic_order": "none"}, "notes_on_the_results": {"notes": ["With 2% less and more volume (steps of 0.02 in ln V), and the shape and atoms relaxed, the pressure changes by +1.60 and −1.45 GPa, which is a bulk modulus of 76.3 GPa. Each 1% of volume changes a by 0.36%, b by 0.10% and c by 0.36%, and the angles too.", "The r²SCAN gap changes by +89 meV when squeezed and by −93 meV when stretched, so dE/d ln V is −4.54 eV and dE/dP is 59.5 meV per GPa.", "The least direct gap changes by +73 meV when squeezed and by −76 meV when stretched, so its dE/d ln V is −3.73 eV and its dE/dP is 48.9 meV per GPa."]}, "run_times": {"this_property": ["r²SCAN relaxation in a fixed cell, 11 runs (12 atoms, 280 k-points): from 25 s (4 steps) to 42 s (6 steps) on 16 vCPUs (AMD EPYC), summing to 5.6 min.", "r²SCAN single point with band energies, 3 runs (12 atoms, 72 k-points, bands at 106 k-points): 10 to 11 s each on 16 vCPUs (AMD EPYC), summing to 31 s.", "Together these used 98 vCPU-minutes."]}}